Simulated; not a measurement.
{"formula": "Hf6FeSi2", "space_group": "P-62m", "property": "magnetic ordering temperature, exchange couplings and magnons", "method": {"name": "r²SCAN linear response, with a classical Monte Carlo", "program": "The DFT code and UppASD 6.0.2"}, "notes": ["The spins are turned slightly, with all the electrons free to relax, and the energy is mapped on E = −Σ J e·e over pairs of unit vectors, so a positive J favours parallel spins.", "The Curie–Weiss temperature is much rougher than an ordering temperature, and can have the wrong sign where couplings compete.", "A coupling's neighbours are the number of such pairs that an atom of its first site has, on average.", "An element's sites are numbered as they come in the structure.", "The values leave out spin–orbit coupling.", "The remaining notes are on the crystal's structure and ground state.", "r²SCAN puts the magnetic metals Cr, Fe and Co too low in energy beside many of their compounds, so one that has been made can seem unstable, most of all where that element is among its competing phases.", "r²SCAN can give a metal moments that are too large, or that the real one lacks, and can choose the wrong order."], "structure": {"cell": {"a": 7.384, "c": 3.555}, "sites": [["Hf", "3f", 0.4079, 0, 0], ["Hf", "3g", 0.7483, 0, 0.5], ["Fe", "1a", 0, 0, 0], ["Si", "2d", "1/3", "2/3", 0.5]], "relaxed_in": "r²SCAN", "starting_structure": "a calculated one from the Alexandria database"}, "values": {"curie_temperature_K": 248, "mean_field_temperature_K": 429, "curie_weiss_temperature_K": 429, "model_keeps_the_order": true, "magnon_bandwidth_meV": 176, "spin_wave_stiffness_meV_Å2": 388, "exchange_stiffness_pJ_per_m": 2.2, "mean_spins_with_what_they_induce_μB": {"Fe": 2.32}, "chief_couplings": [{"pair": "Fe–Fe", "distance_Å": 3.56, "neighbours": 2, "J_meV": 44.4}, {"pair": "Fe–Fe", "distance_Å": 7.11, "neighbours": 2, "J_meV": -1.8}, {"pair": "Fe–Fe", "distance_Å": 7.38, "neighbours": 6, "J_meV": 1.7}, {"pair": "Fe–Fe", "distance_Å": 8.2, "neighbours": 12, "J_meV": 0.5}]}, "ground_state": {"method": "r²SCAN", "program": "dft", "energy_above_hull_meV_per_atom": 109, "magnetic_order": "ferromagnetic"}, "notes_on_the_results": {"notes": ["In this calculation it is a metal. The moment on Hf1 (0.14 μB) counts as induced, and not as a spin. Induced moments are by Hirshfeld's partitioning.", "All of one atom's couplings add up to: Fe +111 meV. The model fades them out between 12 and 24 Å, and each sum is of the faded ones, though the chief couplings are given whole.", "In the model this order is stable against every small turn, so no spiral, canting or other order lies lower.", "The magnons are from linear spin-wave theory without anisotropy. Their stiffness is the geometric mean of three principal values that run from 260 to 900 meV Å². The higher magnons would be broadened by the electrons' spin flips.", "The response is on a k-mesh of 686 points, with a smearing of 0.1 eV.", "A metal's distant couplings converge slowly. In our test on 142 metals of up to 16 atoms, by the force theorem, a k-mesh 1.5 times as fine, with the couplings faded out by 36 Å, changed the mean-field temperature by a median 1%. It changed those stiffnesses and magnon speeds that we would give as values by a median 3%, and one in ten by over 14%, and it reversed the order's stability against small turns in 9 of the metals."]}, "run_times": {"this_property": ["r²SCAN single point (9 atoms, 128 k-points, spin-polarised, light settings): 29 s on 4 vCPUs (Intel Xeon).", "r²SCAN single point with exchange couplings (9 atoms, 686 k-points, spin-polarised): 8.4 min on 16 vCPUs (Intel Xeon).", "UppASD, classical Heisenberg Monte Carlo temperature scan with the model's ground state and spin waves (1 spin and 168 couplings per cell, supercells of some thousands of spins): 3.0 min on 2 vCPUs (AMD EPYC).", "Together these used 2.4 vCPU-hours."]}}